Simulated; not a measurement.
{"series": "addition to dangling bonds, as the reaction changes (crystal: Ge; face: (001)-2×1; cover of the other sites: H; at the two atoms of one dimer (bare Ge and bare Ge))", "what_changes": "the reaction", "about": "These values are gathered from the members' own records, and the series may have further members that aren't given here. A pair of members is compared in the methods that have both. The methods disagree on it if two put it in opposite orders, each by more than any stated margin, and it's otherwise too close to tell if one is within that margin. Signs are counted likewise. A percentage is null where the mean size is within the margin. Agreement between methods doesn't show that they're right.", "quantities": [{"quantity": "the barrier from the lowest earlier minimum on the surface to the saddle, in eV", "methods_and_checks": ["Plane-wave PAW DFT on slabs in the DFT code, with no zero-point terms. A learned potential proposed the structures, r²SCAN+rVV10 converged them, and any other method is a single point on those. This sort of step missed our check against measurements. Against the measured activation energy of acetylene's sticking on Si(001), with zero-point terms added and the lowest of our mechanisms, r²SCAN+rVV10 was 0.50 eV too low (311% of its size). On the same structures the error was 0.48 eV (302%) in HSE06-D3(BJ), 0.41 eV (255%) in rev-vdW-DF2, 0.01 eV (6%) in RPBE. An apparent activation energy of sticking is only a rough measure of the saddle's energy from the gas. RPBE has no dispersion term, so can put a state that dispersion binds, as it does a large adsorbed molecule, far too high. The methods' agreement is therefore also counted without it. A value “on a cluster” is a hybrid's on the slab, corrected to the named method on a cluster that is cut from it, and so isn't independent of that hybrid's."], "members": [{"member": "C₂H₂(g) → C₂H₂*", "r²SCAN+rVV10": 0.18, "HSE06-D3(BJ)": 0.28, "rev-vdW-DF2": 0.21, "RPBE": 0.2, "ωB97M-V on a cluster": 0.48}, {"member": "C₂H₄(g) → C₂H₄*", "r²SCAN+rVV10": 0.27, "HSE06-D3(BJ)": 0.32, "rev-vdW-DF2": 0.29, "RPBE": 0.24, "ωB97M-V on a cluster": 0.51}, {"member": "GeCl₂(g) → GeCl₂*", "note": "A path with no barrier was found."}, {"member": "GeH₂(g) → GeH₂*", "note": "A path with no barrier was found."}, {"member": "SiCl₂(g) → SiCl₂*", "note": "A path with no barrier was found."}, {"member": "SiH₂(g) → SiH₂*", "note": "A path with no barrier was found."}, {"member": "SnCl₂(g) → SnCl₂*", "note": "Its value was withheld."}], "agreement": {"margin": 0.03, "all methods but RPBE and ωB97M-V on a cluster": {"on_each_member's_sign": {"agree": 2, "disagree": 0}, "on_each_pair's_order": {"agree": 1, "disagree": 0}}, "all methods": {"on_each_member's_sign": {"agree": 2, "disagree": 0}, "on_each_pair's_order": {"agree": 0, "disagree": 0, "too_close_to_tell": 1}}, "HSE06-D3(BJ) against r²SCAN+rVV10": {"on_each_member's_sign": {"agree": 2, "disagree": 0}, "on_each_pair's_order": {"agree": 1, "disagree": 0}, "mean_difference": 0.075, "mean_absolute_difference_as_percent_of_the_mean_size": 33.3, "mean_absolute_difference_in_changes_between_members_as_percent_of_their_mean_size": 55.6}, "rev-vdW-DF2 against r²SCAN+rVV10": {"on_each_member's_sign": {"agree": 2, "disagree": 0}, "on_each_pair's_order": {"agree": 1, "disagree": 0}, "mean_difference": 0.025, "mean_absolute_difference_as_percent_of_the_mean_size": 11.1, "mean_absolute_difference_in_changes_between_members_as_percent_of_their_mean_size": 11.1}, "RPBE against r²SCAN+rVV10": {"on_each_member's_sign": {"agree": 2, "disagree": 0}, "on_each_pair's_order": {"agree": 1, "disagree": 0}, "mean_difference": -0.005, "mean_absolute_difference_as_percent_of_the_mean_size": 11.1, "mean_absolute_difference_in_changes_between_members_as_percent_of_their_mean_size": 55.6}, "ωB97M-V on a cluster against r²SCAN+rVV10": {"on_each_member's_sign": {"agree": 2, "disagree": 0}, "on_each_pair's_order": {"agree": 0, "disagree": 0, "too_close_to_tell": 1}, "mean_difference": 0.27, "mean_absolute_difference_as_percent_of_the_mean_size": 120.0, "mean_absolute_difference_in_changes_between_members_as_percent_of_their_mean_size": 66.7}}}, {"quantity": "the largest rise on the whole way from the reactants to the products, any desorption included, in eV", "methods_and_checks": ["Plane-wave PAW DFT on slabs in the DFT code, with no zero-point terms. A learned potential proposed the structures, r²SCAN+rVV10 converged them, and any other method is a single point on those. This sort of step missed our check against measurements. Against the measured activation energy of acetylene's sticking on Si(001), with zero-point terms added and the lowest of our mechanisms, r²SCAN+rVV10 was 0.50 eV too low (311% of its size). On the same structures the error was 0.48 eV (302%) in HSE06-D3(BJ), 0.41 eV (255%) in rev-vdW-DF2, 0.01 eV (6%) in RPBE. An apparent activation energy of sticking is only a rough measure of the saddle's energy from the gas. RPBE has no dispersion term, so can put a state that dispersion binds, as it does a large adsorbed molecule, far too high. The methods' agreement is therefore also counted without it. A value “on a cluster” is a hybrid's on the slab, corrected to the named method on a cluster that is cut from it, and so isn't independent of that hybrid's."], "members": [{"member": "C₂H₂(g) → C₂H₂*", "r²SCAN+rVV10": 0.18, "HSE06-D3(BJ)": 0.28, "rev-vdW-DF2": 0.21, "RPBE": 0.2, "ωB97M-V on a cluster": 0.48}, {"member": "C₂H₄(g) → C₂H₄*", "r²SCAN+rVV10": 0.27, "HSE06-D3(BJ)": 0.32, "rev-vdW-DF2": 0.29, "RPBE": 0.24, "ωB97M-V on a cluster": 0.51}, {"member": "GeCl₂(g) → GeCl₂*", "note": "A path with no barrier was found. The rise from the adsorbed complex is unknown."}, {"member": "GeH₂(g) → GeH₂*", "note": "No saddle was found.", "r²SCAN+rVV10": 0.0}, {"member": "SiCl₂(g) → SiCl₂*", "note": "A path with no barrier was found. The rise from the adsorbed complex is unknown."}, {"member": "SiH₂(g) → SiH₂*", "note": "No saddle was found. Its own record lists a doubt.", "r²SCAN+rVV10": 0.0}, {"member": "SnCl₂(g) → SnCl₂*", "note": "Its value was withheld."}], "agreement": {"margin": 0.03, "all methods but RPBE and ωB97M-V on a cluster": {"on_each_member's_sign": {"agree": 2, "disagree": 0}, "on_each_pair's_order": {"agree": 1, "disagree": 0}}, "all methods": {"on_each_member's_sign": {"agree": 2, "disagree": 0}, "on_each_pair's_order": {"agree": 0, "disagree": 0, "too_close_to_tell": 1}}, "HSE06-D3(BJ) against r²SCAN+rVV10": {"on_each_member's_sign": {"agree": 2, "disagree": 0}, "on_each_pair's_order": {"agree": 1, "disagree": 0}, "mean_difference": 0.075, "mean_absolute_difference_as_percent_of_the_mean_size": 33.3, "mean_absolute_difference_in_changes_between_members_as_percent_of_their_mean_size": 55.6}, "rev-vdW-DF2 against r²SCAN+rVV10": {"on_each_member's_sign": {"agree": 2, "disagree": 0}, "on_each_pair's_order": {"agree": 1, "disagree": 0}, "mean_difference": 0.025, "mean_absolute_difference_as_percent_of_the_mean_size": 11.1, "mean_absolute_difference_in_changes_between_members_as_percent_of_their_mean_size": 11.1}, "RPBE against r²SCAN+rVV10": {"on_each_member's_sign": {"agree": 2, "disagree": 0}, "on_each_pair's_order": {"agree": 1, "disagree": 0}, "mean_difference": -0.005, "mean_absolute_difference_as_percent_of_the_mean_size": 11.1, "mean_absolute_difference_in_changes_between_members_as_percent_of_their_mean_size": 55.6}, "ωB97M-V on a cluster against r²SCAN+rVV10": {"on_each_member's_sign": {"agree": 2, "disagree": 0}, "on_each_pair's_order": {"agree": 0, "disagree": 0, "too_close_to_tell": 1}, "mean_difference": 0.27, "mean_absolute_difference_as_percent_of_the_mean_size": 120.0, "mean_absolute_difference_in_changes_between_members_as_percent_of_their_mean_size": 66.7}}}, {"quantity": "the saddle's energy from the gas, in eV", "methods_and_checks": ["Plane-wave PAW DFT on slabs in the DFT code, with no zero-point terms. A learned potential proposed the structures, r²SCAN+rVV10 converged them, and any other method is a single point on those. This sort of step missed our check against measurements. Against the measured activation energy of acetylene's sticking on Si(001), with zero-point terms added and the lowest of our mechanisms, r²SCAN+rVV10 was 0.50 eV too low (311% of its size). On the same structures the error was 0.48 eV (302%) in HSE06-D3(BJ), 0.41 eV (255%) in rev-vdW-DF2, 0.01 eV (6%) in RPBE. An apparent activation energy of sticking is only a rough measure of the saddle's energy from the gas. RPBE has no dispersion term, so can put a state that dispersion binds, as it does a large adsorbed molecule, far too high. The methods' agreement is therefore also counted without it. A value “on a cluster” is a hybrid's on the slab, corrected to the named method on a cluster that is cut from it, and so isn't independent of that hybrid's."], "members": [{"member": "C₂H₂(g) → C₂H₂*", "r²SCAN+rVV10": -0.31, "HSE06-D3(BJ)": -0.25, "rev-vdW-DF2": -0.21, "RPBE": 0.18, "ωB97M-V on a cluster": -0.06}, {"member": "C₂H₄(g) → C₂H₄*", "r²SCAN+rVV10": -0.41, "HSE06-D3(BJ)": -0.37, "rev-vdW-DF2": -0.28, "RPBE": 0.17, "ωB97M-V on a cluster": -0.16}, {"member": "GeCl₂(g) → GeCl₂*", "note": "A path with no barrier was found."}, {"member": "GeH₂(g) → GeH₂*", "note": "A path with no barrier was found."}, {"member": "SiCl₂(g) → SiCl₂*", "note": "A path with no barrier was found."}, {"member": "SiH₂(g) → SiH₂*", "note": "A path with no barrier was found."}, {"member": "SnCl₂(g) → SnCl₂*", "note": "Its own record lists a doubt.", "r²SCAN+rVV10": -0.96, "HSE06-D3(BJ)": -1.02, "rev-vdW-DF2": -0.72, "RPBE": -0.17, "ωB97M-V on a cluster": -0.86}], "agreement": {"margin": 0.03, "all methods but RPBE and ωB97M-V on a cluster": {"on_each_member's_sign": {"agree": 3, "disagree": 0}, "on_each_pair's_order": {"agree": 3, "disagree": 0}}, "all methods": {"on_each_member's_sign": {"agree": 1, "disagree": 2}, "on_each_pair's_order": {"agree": 2, "disagree": 0, "too_close_to_tell": 1}}, "HSE06-D3(BJ) against r²SCAN+rVV10": {"on_each_member's_sign": {"agree": 3, "disagree": 0}, "on_each_pair's_order": {"agree": 3, "disagree": 0}, "mean_difference": 0.0133, "mean_absolute_difference_as_percent_of_the_mean_size": 9.5, "mean_absolute_difference_in_changes_between_members_as_percent_of_their_mean_size": 18.5}, "rev-vdW-DF2 against r²SCAN+rVV10": {"on_each_member's_sign": {"agree": 3, "disagree": 0}, "on_each_pair's_order": {"agree": 3, "disagree": 0}, "mean_difference": 0.157, "mean_absolute_difference_as_percent_of_the_mean_size": 28.0, "mean_absolute_difference_in_changes_between_members_as_percent_of_their_mean_size": 21.5}, "RPBE against r²SCAN+rVV10": {"on_each_member's_sign": {"agree": 1, "disagree": 2}, "on_each_pair's_order": {"agree": 2, "disagree": 0, "too_close_to_tell": 1}, "mean_difference": 0.62, "mean_absolute_difference_as_percent_of_the_mean_size": 110.7, "mean_absolute_difference_in_changes_between_members_as_percent_of_their_mean_size": 46.2}, "ωB97M-V on a cluster against r²SCAN+rVV10": {"on_each_member's_sign": {"agree": 3, "disagree": 0}, "on_each_pair's_order": {"agree": 3, "disagree": 0}, "mean_difference": 0.2, "mean_absolute_difference_as_percent_of_the_mean_size": 35.7, "mean_absolute_difference_in_changes_between_members_as_percent_of_their_mean_size": 23.1}}}, {"quantity": "the adsorption energy, in eV", "methods_and_checks": ["Plane-wave PAW DFT on slabs in the DFT code, with no zero-point terms. A learned potential proposed the structures, r²SCAN+rVV10 converged them, and any other method is a single point on those. This sort of step missed our check against measurements. Against the measured activation energy of acetylene's sticking on Si(001), with zero-point terms added and the lowest of our mechanisms, r²SCAN+rVV10 was 0.50 eV too low (311% of its size). On the same structures the error was 0.48 eV (302%) in HSE06-D3(BJ), 0.41 eV (255%) in rev-vdW-DF2, 0.01 eV (6%) in RPBE. An apparent activation energy of sticking is only a rough measure of the saddle's energy from the gas. RPBE has no dispersion term, so can put a state that dispersion binds, as it does a large adsorbed molecule, far too high. The methods' agreement is therefore also counted without it. A value “on a cluster” is a hybrid's on the slab, corrected to the named method on a cluster that is cut from it, and so isn't independent of that hybrid's."], "members": [{"member": "C₂H₂(g) → C₂H₂*", "r²SCAN+rVV10": -0.49, "HSE06-D3(BJ)": -0.53, "rev-vdW-DF2": -0.41, "RPBE": -0.02, "ωB97M-V on a cluster": -0.55}, {"member": "C₂H₄(g) → C₂H₄*", "r²SCAN+rVV10": -0.67, "HSE06-D3(BJ)": -0.69, "rev-vdW-DF2": -0.57, "RPBE": -0.07, "ωB97M-V on a cluster": -0.67}, {"member": "GeCl₂(g) → GeCl₂*", "note": "The gas was only found bound by one of the step's own new bonds."}, {"member": "SiCl₂(g) → SiCl₂*", "note": "The gas was only found bound by one of the step's own new bonds."}, {"member": "SnCl₂(g) → SnCl₂*", "note": "The gas was only found bound by one of the step's own new bonds."}], "agreement": {"margin": 0.03, "all methods but RPBE and ωB97M-V on a cluster": {"on_each_member's_sign": {"agree": 2, "disagree": 0}, "on_each_pair's_order": {"agree": 1, "disagree": 0}}, "all methods": {"on_each_member's_sign": {"agree": 1, "disagree": 0, "too_close_to_tell": 1}, "on_each_pair's_order": {"agree": 1, "disagree": 0}}, "HSE06-D3(BJ) against r²SCAN+rVV10": {"on_each_member's_sign": {"agree": 2, "disagree": 0}, "on_each_pair's_order": {"agree": 1, "disagree": 0}, "mean_difference": -0.03, "mean_absolute_difference_as_percent_of_the_mean_size": 5.2, "mean_absolute_difference_in_changes_between_members_as_percent_of_their_mean_size": 11.1}, "rev-vdW-DF2 against r²SCAN+rVV10": {"on_each_member's_sign": {"agree": 2, "disagree": 0}, "on_each_pair's_order": {"agree": 1, "disagree": 0}, "mean_difference": 0.09, "mean_absolute_difference_as_percent_of_the_mean_size": 15.5, "mean_absolute_difference_in_changes_between_members_as_percent_of_their_mean_size": 11.1}, "RPBE against r²SCAN+rVV10": {"on_each_member's_sign": {"agree": 1, "disagree": 0, "too_close_to_tell": 1}, "on_each_pair's_order": {"agree": 1, "disagree": 0}, "mean_difference": 0.535, "mean_absolute_difference_as_percent_of_the_mean_size": 92.2, "mean_absolute_difference_in_changes_between_members_as_percent_of_their_mean_size": 72.2}, "ωB97M-V on a cluster against r²SCAN+rVV10": {"on_each_member's_sign": {"agree": 2, "disagree": 0}, "on_each_pair's_order": {"agree": 1, "disagree": 0}, "mean_difference": -0.03, "mean_absolute_difference_as_percent_of_the_mean_size": 5.2, "mean_absolute_difference_in_changes_between_members_as_percent_of_their_mean_size": 33.3}}}, {"quantity": "the reaction energy, in eV", "methods_and_checks": ["Plane-wave PAW DFT on slabs in the DFT code, with no zero-point terms. A learned potential proposed the structures, r²SCAN+rVV10 converged them, and any other method is a single point on those. This sort of step missed our check against measurements. Against the measured activation energy of acetylene's sticking on Si(001), with zero-point terms added and the lowest of our mechanisms, r²SCAN+rVV10 was 0.50 eV too low (311% of its size). On the same structures the error was 0.48 eV (302%) in HSE06-D3(BJ), 0.41 eV (255%) in rev-vdW-DF2, 0.01 eV (6%) in RPBE. An apparent activation energy of sticking is only a rough measure of the saddle's energy from the gas. RPBE has no dispersion term, so can put a state that dispersion binds, as it does a large adsorbed molecule, far too high. The methods' agreement is therefore also counted without it. A value “on a cluster” is a hybrid's on the slab, corrected to the named method on a cluster that is cut from it, and so isn't independent of that hybrid's."], "members": [{"member": "C₂H₂(g) → C₂H₂*", "r²SCAN+rVV10": -2.16, "HSE06-D3(BJ)": -2.21, "rev-vdW-DF2": -1.75, "RPBE": -1.36, "ωB97M-V on a cluster": -2.06}, {"member": "C₂H₄(g) → C₂H₄*", "r²SCAN+rVV10": -1.55, "HSE06-D3(BJ)": -1.59, "rev-vdW-DF2": -1.15, "RPBE": -0.7, "ωB97M-V on a cluster": -1.52}, {"member": "GeCl₂(g) → GeCl₂*", "r²SCAN+rVV10": -1.55, "HSE06-D3(BJ)": -1.59, "rev-vdW-DF2": -1.03, "RPBE": -0.49, "ωB97M-V on a cluster": -1.26}, {"member": "GeH₂(g) → GeH₂*", "r²SCAN+rVV10": -2.72, "HSE06-D3(BJ)": -2.67, "rev-vdW-DF2": -2.15, "RPBE": -1.77, "ωB97M-V on a cluster": -2.41}, {"member": "SiCl₂(g) → SiCl₂*", "r²SCAN+rVV10": -2.4, "HSE06-D3(BJ)": -2.42, "rev-vdW-DF2": -1.8, "RPBE": -1.27, "ωB97M-V on a cluster": -2.07}, {"member": "SiH₂(g) → SiH₂*", "note": "Its own record lists a doubt.", "r²SCAN+rVV10": -3.32, "HSE06-D3(BJ)": -3.28, "rev-vdW-DF2": -2.76, "RPBE": -2.44, "ωB97M-V on a cluster": -2.98}, {"member": "SnCl₂(g) → SnCl₂*", "note": "Its own record lists a doubt.", "r²SCAN+rVV10": -1.29, "HSE06-D3(BJ)": -1.36, "rev-vdW-DF2": -0.84, "RPBE": -0.33, "ωB97M-V on a cluster": -1.09}], "agreement": {"margin": 0.03, "all methods but RPBE and ωB97M-V on a cluster": {"on_each_member's_sign": {"agree": 7, "disagree": 0}, "on_each_pair's_order": {"agree": 20, "disagree": 0, "too_close_to_tell": 1}}, "all methods": {"on_each_member's_sign": {"agree": 7, "disagree": 0}, "on_each_pair's_order": {"agree": 19, "disagree": 1, "too_close_to_tell": 1}}, "HSE06-D3(BJ) against r²SCAN+rVV10": {"on_each_member's_sign": {"agree": 7, "disagree": 0}, "on_each_pair's_order": {"agree": 20, "disagree": 0, "too_close_to_tell": 1}, "mean_difference": -0.0186, "mean_absolute_difference_as_percent_of_the_mean_size": 2.1, "mean_absolute_difference_in_changes_between_members_as_percent_of_their_mean_size": 6.0}, "rev-vdW-DF2 against r²SCAN+rVV10": {"on_each_member's_sign": {"agree": 7, "disagree": 0}, "on_each_pair's_order": {"agree": 20, "disagree": 0, "too_close_to_tell": 1}, "mean_difference": 0.501, "mean_absolute_difference_as_percent_of_the_mean_size": 23.4, "mean_absolute_difference_in_changes_between_members_as_percent_of_their_mean_size": 11.1}, "RPBE against r²SCAN+rVV10": {"on_each_member's_sign": {"agree": 7, "disagree": 0}, "on_each_pair's_order": {"agree": 19, "disagree": 1, "too_close_to_tell": 1}, "mean_difference": 0.947, "mean_absolute_difference_as_percent_of_the_mean_size": 44.2, "mean_absolute_difference_in_changes_between_members_as_percent_of_their_mean_size": 16.1}, "ωB97M-V on a cluster against r²SCAN+rVV10": {"on_each_member's_sign": {"agree": 7, "disagree": 0}, "on_each_pair's_order": {"agree": 19, "disagree": 0, "too_close_to_tell": 2}, "mean_difference": 0.229, "mean_absolute_difference_as_percent_of_the_mean_size": 10.7, "mean_absolute_difference_in_changes_between_members_as_percent_of_their_mean_size": 16.2}}}]}